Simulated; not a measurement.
{"formula": "Ca2Ge", "space_group": "Pnma", "property": "an insulator's gap by self-consistent GW, the same whatever the starting functional", "method": {"name": "QSGW, starting from the crystal as relaxed in r²SCAN", "program": "VASP 6.6.1; our DFT code", "as_run": ["QSGW, by VASP on top of our DFT code's G₀W₀, on the structure that r²SCAN relaxed in our DFT code, without spin–orbit coupling or phonons. Starting from HSE06, the levels and orbitals are iterated in both G and the screening."], "by_quantity": ["band gap, least direct gap: QSGW"], "in_general": "Quasiparticle self-consistent GW iterates the levels and orbitals until they reproduce themselves, so it doesn't depend on the starting functional. Its screening lacks the attraction between electrons and holes and is too weak, so its gaps were 0.55 eV wider than measured ones on average over 154 crystals (Großmann and colleagues, 2025). Spin–orbit coupling and phonons, which both narrow gaps, are left out. Our DFT code calculates the first step and VASP the further cycles. Our own scripts extrapolate the first step in plane waves and k-points, add the cycles' change, corrected for their coarse mesh, and interpolate onto denser bands.", "caveats": ["This is the usual orthorhombic Ca₂Ge. A hexagonal structure has also been reported, whose bonds are implausible."]}, "notes": ["QSGW, by VASP on top of our DFT code's G₀W₀, on the structure that r²SCAN relaxed in our DFT code, without spin–orbit coupling or phonons. Starting from HSE06, the levels and orbitals are iterated in both G and the screening."], "structure": {"cell": {"a": 7.654, "b": 4.832, "c": 9.015}, "sites": [["Ca", "4c", 0.0188, 0.25, 0.1768], ["Ca", "4c", 0.1531, 0.25, 0.5757], ["Ge", "4c", 0.2536, 0.25, 0.8966]], "relaxed_in": "r²SCAN", "starting_structure": "a calculated one from the Materials Project"}, "values": {"band_gap_by_QSGW_in_eV": 1.03, "least_direct_gap_by_QSGW_in_eV": 1.03}, "notes_on_the_results": {"notes": ["Band gap by QSGW: 1.03 eV, direct, at Γ.", "Between the two edge states HSE06 gives a gap of 0.74 eV, one step of GW from it gives 1.00 and QSGW gives 1.03."], "on_the_method": {"caveats": ["The numerical error is about ±0.09 eV, its largest part from the first step's extrapolations."], "uncertainty_of_the_calculation": {"band gap": "0.09 eV"}}}, "run_times": {"this_calculation": ["Our DFT code, G₀W₀@HSE06 quasiparticle energies with their ground state (12 atoms, 24 k-points, 825 bands, 100 eV screening cutoff): 99 s on 16 vCPUs (AMD EPYC).", "Our DFT code, G₀W₀@HSE06 quasiparticle energies with their ground state (12 atoms, 54 k-points, 825 bands, 100 eV screening cutoff): 50 s on 60 vCPUs (AMD EPYC).", "Our DFT code, G₀W₀@r²SCAN quasiparticle energies with their ground state, 3 runs (12 atoms, 2 k-points): from 15 s (825 bands, 100 eV screening cutoff) to 83 s (1,673 bands, 165 eV screening cutoff) on 4 vCPUs (Intel Xeon), summing to 2.4 min.", "Our DFT code, G₀W₀@r²SCAN quasiparticle energies with their ground state (12 atoms, 2 k-points, 3,242 bands, 260 eV screening cutoff): 88 s on 16 vCPUs (AMD EPYC).", "Our DFT code, r²SCAN single point with band energies, 2 runs (12 atoms, 72 k-points): 12 s (bands at 18 k-points) and 16 s (bands at 1 k-point) on 4 vCPUs (Intel Xeon)."]}}